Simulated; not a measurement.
{"formula": "TaV5Sn2", "space_group": "P-4m2", "property": "Bader charges", "method": {"name": "r²SCAN, with Bader's analysis of the density", "program": "our DFT code", "known_error": "In our tests on over 100 crystals, our DFT code's and VASP's mean charges of an element differed by 0.01 e in the median, and by about 0.3 e at most, in perchlorates, where our DFT code's match a calculation with all the electrons."}, "notes": ["Sites are numbered by element in the order of the structure's list, and are given only where an element's atoms differ by 0.05 e or more.", "A Bader charge is not an oxidation state: in a salt it's usually smaller, and in an alloy it also counts how the atoms share the space.", "Our own script averages the atoms' charges, and gives any maximum of the density on a bond between two like atoms of a non-metal or metalloid to those atoms.", "Electrons between the atoms, as in an electride, count as an atom's unless the density has a maximum there.", "The values leave out spin–orbit coupling.", "The remaining notes are on the crystal's structure and ground state.", "r²SCAN can give a metal moments that are too large, or that the real one lacks, and can choose the wrong order."], "caution": "The crystal's structure or ground state is in some doubt; see the notes after the results.", "values": {"mean_charges_e": {"Ta": 0.05, "V": 0.45, "Sn": -1.15}, "charges_of_unlike_sites_e": {"V1": 0.54, "V2": 0.43}, "mean_basin_volumes_Å3": {"Ta": 18.2, "V": 13.1, "Sn": 22.6}}, "structure": {"cell": {"a": 5.023, "c": 5.113}, "sites": [["Ta", "1a", 0, 0, 0], ["V", "1d", 0, 0, 0.5], ["V", "4k", 0.2448, 0.5, 0.2338], ["Sn", "2g", 0, 0.5, 0.7313]], "relaxed_in": "r²SCAN", "starting_structure": "a calculated one from the Open Quantum Materials Database"}, "ground_state": {"method": "r²SCAN", "program": "our DFT code", "energy_above_hull_meV_per_atom": 55, "magnetic_order": "antiferromagnetic", "kind_of_order_is_decided_in_this_method": false}, "notes_on_the_results": {"notes": ["The remaining notes are on the crystal's structure and ground state.", "The magnetic order is undecided, since the lowest states are too close to rank with confidence.", "In its magnetic order, a distortion strains the crystal by up to 0.4% and shifts atoms by up to 0.06 Å, which is averaged out in the structure that is given."]}, "run_times": {"this_property": ["Our DFT code, r²SCAN single point with Bader charges (16 atoms, 400 k-points, spin-polarised): 4.0 min on 16 vCPUs (AMD EPYC)."]}}